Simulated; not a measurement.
{"formula": "Ta2Mn3Ru", "space_group": "P6_3/mmc", "property": "electric field gradients and quadrupole couplings", "method": {"name": "r²SCAN", "program": "dft", "known_error": "In our tests on 74 crystals, none a known magnet or with a U, 83 quadrupole couplings lay typically 10% from the measured ones, but small ones can be far off, and in four salts with nearly degenerate d orbitals Fe's Mössbauer splittings were mostly 1.6 to 3 times too large."}, "notes": ["The gradients are for atoms at rest. Vzz is the tensor's principal value of largest size. A coupling is the size of eQVzz/h, for the isotope's tabulated quadrupole moment Q (Stone, IAEA, INDC(NDS)-0833, 2021).", "Spin–orbit coupling is left out, which can move the gradients at and beside Ta. In our tests it moved some heavy elements' by next to nothing, and Bi's in Bi₂Se₃ by over half.", "The remaining notes are on the crystal's structure and ground state.", "A non-collinear magnetic order, of which none was calculated, may be lower.", "r²SCAN can give a metal moments that are too large, or that the real one lacks, and can choose the wrong order."], "caution": "Some of these results are doubtful; see the notes after them.", "structure": {"cell": {"a": 4.927, "c": 8.16}, "sites": [["Ta", "4f", "1/3", "2/3", 0.0691], ["Mn", "6h", 0.8281, 0.6562, 0.25], ["Ru", "2a", 0, 0, 0]], "relaxed_in": "r²SCAN", "starting_structure": "a calculated one from the Alexandria database"}, "values": {"sites": {"Ta": {"Vzz_1e21_V_per_m2": -1.66, "asymmetry": 0.74, "isotope": "181Ta", "quadrupole_coupling_size_MHz": 127, "highest_NQR_line_MHz": 25.7}, "Mn": {"Vzz_1e21_V_per_m2": -1.32, "asymmetry": 0.55, "Vzz_axis": "at right angles to c", "isotope": "55Mn", "quadrupole_coupling_size_MHz": 10.5, "highest_NQR_line_MHz": 2.99}, "Ru": {"Vzz_1e21_V_per_m2": -1.44, "asymmetry": 0.17, "isotope": "101Ru", "quadrupole_coupling_size_MHz": 16.0, "highest_NQR_line_MHz": 4.76}}}, "ground_state": {"method": "r²SCAN", "program": "dft", "energy_above_hull_meV_per_atom": 21, "magnetic_order": "antiferromagnetic"}, "notes_on_the_results": {"notes": ["By Löwdin's projections, Mn's d orbitals hold 5.77 electrons, and dxy + dx²−y² − (dxz + dyz)/2 − dz² is −0.06, with z along the axis of Vzz. These counts move charge from anions to cations, so they compare only between sites with like neighbours, and to about 0.03 electron. A positive imbalance makes Vzz more positive, but uneven p orbitals, which aren't counted, often outweigh it.", "At Ta and Ru, a coarser mesh of k-points may change the gradient by up to a quarter, or by 0.04 × 10²¹ V/m² where it is small.", "The gradients are those of the magnetic state, whose order, uneven filling of the orbitals or slight distortion can give a site a gradient or an asymmetry that the structure's symmetry forbids. Where it makes a site's atoms differ, the largest is given. Vzz runs from −1.32 to +0.97 at Mn. An NQR line leaves out the hyperfine field of that order, which would split it.", "The remaining notes are on the crystal's structure and ground state.", "In its magnetic order, a distortion strains the crystal by up to 0.9% and shifts atoms by up to 0.04 Å, which is averaged out in the structure that is given."]}, "run_times": {"this_property": ["r²SCAN single point with electric field gradients, 2 runs (24 atoms, spin-polarised): 2.2 min (240 k-points) and 3.8 min (576 k-points) on 16 vCPUs (AMD EPYC).", "r²SCAN single point (24 atoms, 240 k-points, spin-polarised): 3.2 min on 16 vCPUs (AMD EPYC).", "Together these used 2.4 vCPU-hours."]}}